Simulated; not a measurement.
{"formula": "SrAl2SnS6", "space_group": "C2/c", "property": "relaxed structure and formation energy", "method": {"name": "r²SCAN+rVV10", "program": "dft"}, "notes": ["The values with spin–orbit coupling rest on a further run, with no atom moved. All the others leave it out.", "The hull is built from a list of measured and predicted phases of these elements, in the same method. Most of those were relaxed by a learned potential and then loosely by DFT, which in a few left the potential's cell as it was.", "A label such as S1 counts that element's sites, in the structure's order.", "Our list of phases has no other structure of this formula, so none was compared.", "The gap in r²SCAN+rVV10 is typically 20 to 30% too narrow, by our tests."], "caution": "Some of these results are doubtful; see the notes after them.", "values": {"formation_energy_eV_per_atom": -1.287, "energy_above_hull_meV_per_atom": 64, "cohesive_energy_eV_per_atom": 4.42, "band_gap_eV": 1.12, "gap_is_direct": false, "least_direct_gap_eV": 1.17, "density_g_per_cm3": 3.34, "volume_Å3_per_atom": 22.53, "magnetic_order": "none", "formation_energy_with_spin_orbit_eV_per_atom": -1.285, "band_gap_with_spin_orbit_eV": 1.13, "least_direct_gap_with_spin_orbit_eV": 1.16, "dimensions_of_bonding": 3, "is_polar": false, "nearest_neighbours_Å": {"Al–S": 2.21, "Sn–S": 2.51, "Sr–S": 3.02}, "neighbours": {"Sr": "8 S at 3.02 to 3.11 Å", "Al": "4 S (1 at 2.21, 2 at 2.25 and 1 at 2.27 Å) [AlS₄ tetrahedron, angles 105 to 115°]", "Sn": "6 S (2 at 2.51, 2 at 2.59 and 2 at 2.72 Å) [SnS₆ octahedron, angles 78 to 116°]", "S1": "1 Al at 2.27 Å, 2 Sn at 2.59 and 2.72 Å and 1 Sr at 3.10 Å", "S2": "1 Al at 2.25 Å, 1 Sn at 2.51 Å (Al–S–Sn 125°) and 1 Sr at 3.03 Å", "S3": "2 Al at 2.21 and 2.25 Å (126° apart) and 2 Sr at 3.02 and 3.11 Å"}, "shortest_distances_of_other_pairs_Å": {"Sr–Al": 3.85, "Al–Al": 3.97}, "lowest_mixture_of_other_formulas": [{"formula": "SrAl2S4", "space_group": "Fddd", "share_of_atoms": 0.7, "formation_energy_eV_per_atom": -1.706, "structure_is_from": "the Materials Project"}, {"formula": "SnS2", "space_group": "P-3m1", "share_of_atoms": 0.3, "formation_energy_eV_per_atom": -0.521, "structure_is_from": "the Materials Project"}], "energy_above_that_mixture_meV_per_atom": 64}, "structure": {"cell": {"a": 12.603, "b": 10.926, "c": 6.844, "beta": 107.04}, "sites": [["Sr", "4e", 0, 0.1713, 0.25], ["Al", "8f", 0.2078, 0.0922, 0.7697], ["Sn", "4e", 0, 0.6014, 0.25], ["S", "8f", 0.1039, 0.4078, 0.1369], ["S", "8f", 0.1442, 0.2774, 0.6475], ["S", "8f", 0.134, 0.0401, 0.0136]], "relaxed_in": "r²SCAN+rVV10", "before_relaxation": {"source": "a calculated one from the Alexandria database", "space_group": "C2/c", "cell": {"a": 13.301, "b": 12.702, "c": 6.837, "beta": 114.34}, "sites": [["Sr", "4e", 0, 0.1404, 0.25], ["Al", "8f", 0.2199, 0.0857, 0.8289], ["Sn", "4e", 0, 0.6765, 0.25], ["S", "8f", 0.0998, 0.4039, 0.098], ["S", "8f", 0.1428, 0.2403, 0.6648], ["S", "8f", 0.1456, 0.0372, 0.0585]]}}, "notes_on_the_results": {"notes": ["DFT reaches this structure both by itself and after a learned potential has taken the relaxation's first steps. No distortion of lower symmetry was looked for, except any that an order of spins or orbitals brings, so the crystal may be unstable against one.", "The crystal's relaxation moved far from the starting structure.", "Through its 8 S, Sr shares edges with 2 Sr, 4 Al and 3 Sn, and corners with 4 Al. Through its 4 S, Al shares edges with 2 Sr, and corners with 2 Sr, 2 Al (Al–S–Al 126°) and 3 Sn. Through its 6 S, Sn shares edges with 3 Sr and 2 Sn, and corners with 6 Al.", "The formation energy is relative to fcc Sr (ferromagnetic in r²SCAN+rVV10, unlike the real metal; the moments lower that metal by about 8 meV per Sr atom), fcc Al, grey Sn and orthorhombic S₈.", "No moments survive from a start with parallel spins.", "The band gap is indirect, from the zone-boundary point k = (1, 0, 0) to Γ. The least direct gap lies at Γ. Here k is in the reciprocal axes of the conventional cell."], "on_the_method": {"known_error": "On compounds with a large volume per atom in our tests, it missed measured formation enthalpies by 0.06 eV per atom and volumes by 1.7% on average. Its competing phases and elements may have used any of our builds. Put on one zero, their energies agreed within 0.13 meV per atom in nine of ten, but about one magnetic run in fifty ended in another state."}}, "run_times": {"relaxation_and_ground_state": ["The learned potential PET-MAD, first guess at the structure, which DFT may not use (20 atoms): 13 s on 4 vCPUs (AMD EPYC).", "r²SCAN+rVV10 single point, 3 runs (20 atoms): from 9 s (24 k-points, spin-polarised) to 11 s (90 k-points) on 16 vCPUs (AMD EPYC), summing to 29 s.", "r²SCAN+rVV10 single point (20 atoms, 12 k-points): 11 s on 4 vCPUs (AMD EPYC).", "r²SCAN+rVV10 relaxation, 3 runs (20 atoms): from 8 s (12 k-points, 2 steps) to 16 s (12 k-points, 9 steps) on 16 vCPUs (AMD EPYC), summing to 36 s.", "r²SCAN+rVV10 single point with band energies, 2 runs (20 atoms, 30 k-points): 9 s (bands at 11 k-points) and 13 s (bands at 68 k-points) on 16 vCPUs (AMD EPYC).", "r²SCAN+rVV10+SOC single point with band energies (20 atoms, 12 k-points, bands at 10 k-points): 16 s on 16 vCPUs (AMD EPYC).", "Together these used 29 vCPU-minutes."]}}